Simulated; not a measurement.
{"step": "CH3NC(CH2)NCH2* → CH3NC(CH2)N* + CH2*", "face": "θ-CuAl₂(101)", "about": "Part of a network of reactions for the thermal atomic layer deposition of CuAl2 on itself. The slab was cut from the crystal at rev-vdW-DF2's lattice (a = 6.044, c = 4.870 Å), and is 6.3 Å thick, with its lowest 42% of atoms held and Al and Cu outermost. In rev-vdW-DF2 its surface energy is 20% above that of the lowest face that was tried, (001), at chemical potentials midway between those of the film's equilibria with its two neighbouring solids. In rev-vdW-DF2's tests of this slab with Cl, CO and an adatom, a finer k-mesh than the energies' moved an energy of adsorption by up to 0.03 eV (2.5%), a wider cell (where the site was the same) by 0.01 eV (1.1%), and more held layers by 0.11 eV (10.4%), where the percentages are of those energies' mean size. By rev-vdW-DF2's static energies this ending would take up more Al even at the film's Al-poor limit, so a lone fragment here binds to a face that would probably be partly covered. The film is taken to be this form of the crystal, though it may grow in another, or be amorphous.", "method": "Plane-wave PAW DFT in our DFT code. rev-vdW-DF2 made the structures and vibrations, from starts that learned potentials proposed, and r²SCAN+rVV10, optB88-vdW and RPBE are single points on those structures. optB88-vdW is close kin to rev-vdW-DF2, so their agreement shows little, and RPBE has no dispersion, so it binds large fragments too weakly. A star marks what is adsorbed. Each fragment is alone in its cell on a clean face, where a film that grows is crowded and rough. Energies are electronic, with no zero-point energy unless they say so. The slab is Al48Cu24, with its lowest 30 atoms held, in a cell of 1.41 nm² by 22.5 Å, with a dipole correction. Its k-mesh is 2×2 shifted for structures and 3×3 shifted for energies, which are extrapolated from a Gaussian smearing of 0.2 eV. Each energy had a search for lower electronic states. rev-vdW-DF2's also tested for a magnet, and the other methods have spin only where it found one. Wavenumbers are with the slab held still, so by the reduced mass the stretch of a bond to one of its atoms is too low, by up to about half where that atom is much the lighter. Reactants and products are each at their lowest found, and apart, from runs that aren't among those timed here. Atoms count as bonded within 1.22 times the sum of their covalent radii plus 0.1 Å, and hollows of different stacking aren't told apart.", "search": "The learned potential PET-MAD began 18 scans and 40 guesses with the bonds half made, and refined the lowest, which it also tried at 24 other places. Another learned potential climbed from 32 copies of the lowest tops. DFT tried 4 of the lowest paths, and a lower one may exist. Moves between sites and conformers are taken to be faster than the step. One calculator jumped between all these structures, which is the likely cause of any warning on its trajectory's energy.", "known_errors": ["Against 15 barriers of small molecules on Ru, Rh, Ir and NiAl, derived from measurements (three are those of functionals that match molecular beams, one of them RPBE), the mean absolute error was 0.41 eV (46% of the mean size) in rev-vdW-DF2, 0.50 (55%) in r²SCAN+rVV10, 0.35 (39%) in optB88-vdW and 0.16 (18%) in RPBE. On average rev-vdW-DF2 put the 7 from the gas 0.56 eV (77%) too low, the 5 splittings on the surface 0.29 eV (31%) too low and the 3 recombinations 0.28 eV (22%) too high. In rev-vdW-DF2, 29 differences between them of over 0.2 eV (0.87 on average) were 58% off, and 86% had the right sign. So rev-vdW-DF2 missed our pass mark (0.2 eV and 25%, with differences under 50% off and 85% right in sign). RPBE met it. Trends between faces are barely tested. No measured case had a halogen, a precursor or a large ligand, or was on Mo or a silicide.", "A random 162 steps were searched again on PET-MAD alone, about three times as hard and from another seed. In rev-vdW-DF2 its top was over 0.1 eV lower (about 14% of a typical barrier) in 24, and that much higher in 11. Only 10 of the lower ones were converged saddles that lead to the products, and those were at most 0.5 eV lower.", "As a test of the program alone, VASP made r²SCAN+rVV10 single points on the same structures for 1099 steps of smaller fragments without spin. Its barriers differed from our DFT code's by a mean 0.004 eV (0.6% of their mean size), and by at most 0.03."], "outcome": "The top is a saddle that was converged on DFT's forces, with a negative curvature along its mode. DFT relaxations from its two sides gave the structures before and after it. Those could stop at 0.05 eV/Å, so either may be a shelf and no true minimum.", "top_above_the_reactants_eV": {"rev-vdW-DF2": 1.3, "r²SCAN+rVV10": 1.24, "optB88-vdW": 1.26, "RPBE": 1.24, "range": "0.06 eV, 5% of their mean size (0.06 eV without RPBE)"}, "reaction_energy_eV": {"rev-vdW-DF2": -0.27, "r²SCAN+rVV10": -0.31, "optB88-vdW": -0.32, "RPBE": -0.17, "range": "0.15 eV, 56% of their mean size (0.05 eV without RPBE)", "signs": "agree"}, "rates": {"about": "By transition-state theory, at kT/h over the highest in free energy of the top and the two sides, with no tunnelling, diffusion or count of equivalent paths. Where two fragments meet, a constant is per site, and is to be multiplied by both coverages. The adsorbate's atoms vibrate harmonically on a rigid slab, with imaginary modes and those under 50 cm⁻¹ raised to that, which understates the entropy of what is loosely bound.", "°C": [200, 300, 400], "forward": {"rev-vdW-DF2_zero_point_change_to_the_top_eV": -0.1, "rev-vdW-DF2_prefactor_over_the_top_at_300_°C_per_s": "2.3e+13", "log10_rate_constant_per_s": {"rev-vdW-DF2": [0.5, 2.8, 4.5], "r²SCAN+rVV10": [1.1, 3.3, 4.9], "optB88-vdW": [0.9, 3.2, 4.7], "RPBE": [1.1, 3.3, 4.9], "range": [0.6, 0.5, 0.4], "range_without_RPBE": [0.6, 0.5, 0.4]}}, "backward": {"rev-vdW-DF2_zero_point_change_to_the_top_eV": 0.0, "rev-vdW-DF2_prefactor_over_the_top_at_300_°C_per_s": "7.2e+12", "log10_rate_constant_per_s": {"rev-vdW-DF2": [-3.9, -0.9, 1.1], "r²SCAN+rVV10": [-3.7, -0.8, 1.2], "optB88-vdW": [-4.1, -1.1, 1.0], "RPBE": [-2.3, 0.4, 2.3], "range": [1.8, 1.5, 1.3], "range_without_RPBE": [0.4, 0.3, 0.2]}}}, "in_rev-vdW-DF2": {"apart": {"CH3NC(CH2)NCH2*": "C to 1 Al (×2); N to 1 Al and 1 Cu; N to 1 Al", "CH2*": "C to 2 Al and 1 Cu", "CH3NC(CH2)N*": "N to 3 Al; N to 1 Al and 1 Cu"}, "along_the_path": {"before": {"eV_against_the_top_on_the_structures_mesh": -1.31, "parting_C1–N4_Å": 1.49, "bonded": "C to 1 Al (×2); N to 1 Al and 1 Cu; N to 1 Al"}, "top": {"eV_against_the_top_on_the_structures_mesh": 0.0, "parting_C1–N4_Å": 2.14, "bonded": "C to 1 Al and 1 Cu; N to 1 Al and 1 Cu; C to 1 Al; N to 1 Al"}, "after": {"eV_against_the_top_on_the_structures_mesh": -1.76, "parting_C1–N4_Å": 3.3, "bonded": "C to 2 Al and 1 Cu; N to 3 Al; C to 1 Al (×2); N to 1 Al"}}, "at_the_top": {"bonds_to_the_slab_Å": {"C1–Al(s)": [1.99], "C1–Cu(s)": [2.23], "N4–Al(s)": [1.87], "N4–Cu(s)": [1.96], "C6–Al(s)": [2.17], "N9–Al(s)": [1.91]}, "own_bonds_Å": {"N4–C5": 1.37, "C5–C6": 1.46, "C5–N9": 1.35, "N9–C10": 1.46}, "bader_charge_e": -2.52, "bader_charges_e": {"C1": -0.72, "N4": -1.37, "C5": 0.91, "C6": -0.49, "N9": -1.38, "C10": 0.33}, "work_function_eV": {"clean": 4.6, "with_it": 4.06}, "d_band_centre_of_the_bonded_atoms_when_clean_eV": -3.3, "largest_move_of_a_slab_atom_Å": 0.5, "wavenumbers_cm-1": "372i 96 122 174 180 212 236 270 304 345 385 466 521 538 638 673 696 721 860 879 894 1030 1085 1116 1134 1276 1314 1345 1406 1426 1436 1454 2907 2968 2989 2994 3010 3065 3072", "structure_Å": "C1 0.00 0.00 1.42; H2 -0.37 -0.76 2.13; H3 0.61 0.75 1.94; N4 1.94 -0.56 0.69; C5 2.87 -1.13 1.51; C6 3.92 -0.28 2.05; H7 3.53 0.66 2.46; H8 4.63 -0.76 2.73; N9 2.86 -2.48 1.59; C10 3.74 -3.17 2.52; H11 3.58 -2.81 3.55; H12 4.81 -3.04 2.27; H13 3.52 -4.25 2.49; Cu(s) 0.44 -1.37 -0.28; Al(s) -1.01 0.83 -0.07; Al(s) 2.45 0.47 -0.78; Al(s) 4.90 0.54 0.30; Al(s) 2.09 -3.21 0.00"}}, "notes_on_the_results": {"doubts": ["The minimum just after the top lies 0.23 eV below the products apart, so the way back from there is that much higher."]}, "run_times": ["a search for a fragment's poses with the learned potential PET-MAD (85 atoms): 1,046 s on 16 vCPUs (Intel Xeon).", "a search for a step's saddles with the learned potential PET-MAD (85 atoms): 919 s on 16 vCPUs (AMD EPYC).", "rev-vdW-DF2 search for a saddle and its ends in our DFT code, with the learned potential PET-MAD choosing the steps, 2 runs (85 atoms): 383 to 1,983 s each on 16 vCPUs (AMD EPYC, Intel Xeon).", "rev-vdW-DF2 relaxation of a slab in our DFT code (72 atoms): 53 s on 16 vCPUs (Intel Xeon).", "rev-vdW-DF2 single point on a slab in our DFT code, with a search for lower electronic states, 3 runs (72 to 85 atoms): 18 to 633 s each on 16 vCPUs (AMD EPYC, Intel Xeon).", "r²SCAN+rVV10 single point on a slab in our DFT code, with a search for lower electronic states, 2 runs (72 to 85 atoms): 117 to 152 s each on 16 vCPUs (AMD EPYC, Intel Xeon).", "optB88-vdW single point on a slab in our DFT code, with a search for lower electronic states, 2 runs (72 to 85 atoms): 28 to 46 s each on 16 vCPUs (AMD EPYC).", "RPBE single point on a slab in our DFT code, with a search for lower electronic states, 2 runs (72 to 85 atoms): 21 to 54 s each on 16 vCPUs (AMD EPYC, Intel Xeon).", "searches for saddles and their ends with a learned potential, and not DFT (85 atoms): 18 s on one shared H100.", "rev-vdW-DF2 force constants of an adsorbate by finite differences in our DFT code, 3 runs (85 atoms): 386 to 1,396 s each on 16 vCPUs (AMD EPYC, Intel Xeon)."]}